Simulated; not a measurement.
{"formula": "BaZr(BO3)2", "space_group": "R-3", "property": "point defect", "of": {"defect": "V on Zr's site"}, "method": {"name": "r²SCAN supercell at one k-point, searched from several starting structures in PBEsol, relaxed in VASP, given its energies by single points in our DFT code, corrected for its size, and set against HSE06's band edges", "program": "VASP 6.6.1 for the supercells' structures, with our DFT code for their energies, our DFT code for the band edges and the permittivity, and pydefect 0.10.1 for the correction", "known_error": "Twenty-nine levels of Ti to Cu, nearly all in tetrahedral semiconductors, were 0.2 eV from measured ones on average, but both in gaps of over 3.5 eV were 0.8 too high; formation energies were 0.5 eV off for Schottky and Frenkel pairs, nearly all in halides, and a like calculation of neutral oxygen vacancies was 0.8 eV off. All those tests but the oxygen vacancies' had VASP's energies for the supercells, and not our DFT code's. The cells weren't relaxed again in our DFT code, which would usually change the energies only slightly. A capture's relaxation and emission peak are more sensitive to that."}, "notes": ["Charges from +1 to −3 were calculated, in a supercell of 60 atoms whose images lie 9.7 Å apart. There, at one mean-value k-point, away from Γ, VASP relaxed 23 defect structures with PBEsol, and then, with r²SCAN, the best at each charge that the defect held. A relaxation stops, often at its first step in the second functional, once it is predicted to gain under 4 meV more in the first or 8 meV in the second, and that gain is counted. One that runs out of steps may have up to 50 meV left. The size correction (after Kumagai and Oba) uses a static permittivity of 13.1 to 14.2 by axis.", "Where V has a partly filled d or f shell, its levels are less sure, since r²SCAN misplaces such a shell.", "The remaining notes are on the crystal's structure and ground state.", "The gap in r²SCAN is typically 20 to 30% too narrow, by our tests."], "caution": "Some of these results are doubtful; see the notes after them.", "values": {"host_band_gap_eV": 6.05, "stable_charges": [1, 0, -1, -2], "transition_levels": [{"charges": "+1/0", "above_valence_band_eV": 2.13, "below_conduction_band_eV": 3.93}, {"charges": "0/-1", "above_valence_band_eV": 3.25, "below_conduction_band_eV": 2.8}, {"charges": "-1/-2", "above_valence_band_eV": 4.88, "below_conduction_band_eV": 1.17}], "formation_energy_with_fermi_level_at_valence_band_top_eV": {"+1": -1.37, "0": 0.76, "-1": 4.02, "-2": 8.9}, "formation_energy_with_fermi_level_in_mid_gap_eV": 0.76, "growth_for_these_energies": {"favours_the_defect": "most", "chemical_potentials_from_elements_at_0_K_eV": {"V": -2.62, "Zr": -5.82}, "in_equilibrium_with": ["solid BaB₄O₇ from the Materials Project", "solid V₃BO₆ from the Materials Project", "solid Ba₃V₂O₈ from the Materials Project", "solid Ba₂V₂O₇ from the Materials Project"]}, "unpaired_electrons": {"+1": 0, "0": 1, "-1": 2, "-2": 3}, "capture_of_a_carrier": {"charge_before": -1, "captures": "hole", "zero_phonon_line_eV": 3.25, "relaxation_energy_eV": 1.09, "mean_phonon_energy_meV": 99, "huang_rhys_factor": 11.1, "classical_barrier_to_nonradiative_capture_eV": 1.07, "emission_peak_if_radiative_eV": 2.16, "emission_width_at_300_K_eV": 0.79}}, "structure": {"cell": {"a": 5.182, "c": 16.957}, "sites": [["Ba", "3a", 0, 0, 0], ["Zr", "3b", 0, 0, 0.5], ["B", "6c", 0, 0, 0.2384], ["O", "18f", 0.0345, 0.4619, 0.9066]], "relaxed_in": "r²SCAN", "starting_structure": "a calculated one from the Alexandria database"}, "ground_state": {"method": "r²SCAN", "program": "our DFT code", "energy_above_hull_meV_per_atom": 0, "magnetic_order": "none"}, "notes_on_the_results": {"notes": ["Aligned by the mean electrostatic potential, HSE06's valence-band top lies 0.81 eV below r²SCAN's, and its conduction-band bottom 0.36 eV above r²SCAN's, whose gap is 4.88 eV with the supercell's settings. Unless it is said below, a deep level stays put while those edges move, so its depth changes by that edge's shift.", "The formation energies and levels are from single points in our DFT code with r²SCAN, at the same k-point, on the structures that VASP relaxed: the perfect cell's and the defect's at charges of +1, 0, −1, −2 and −3. The elements' energies are our DFT code's too, as the chemical potentials are. The structures, the spins, the orbitals that decide which states count and the relaxation that follows a capture are VASP's. So are r²SCAN's own gap and band edges above, and the energy by which the perfect crystal traps a carrier, which therefore compares only roughly with the energies here.", "At a charge of +1, it has 6 O at 1.89 Å, where Zr had 6 O at 2.09 Å. At a charge of 0, with one unpaired electron and 91% of the atoms' spin on one V, it has 6 O at 1.93 to 1.96 Å, where Zr had 6 O at 2.09 Å. At a charge of −1, with two unpaired electrons and 97% of the atoms' spin on one V, it has 6 O at 2.02 to 2.05 Å, where Zr had 6 O at 2.09 Å. At a charge of −2, with three unpaired electrons and 97% of the atoms' spin on one V, it has 6 O at 2.15 Å, where Zr had 6 O at 2.09 Å.", "At a charge of −1 the defect can capture a hole from the valence-band top, which frees 3.25 eV. The atoms then move, by 2.2 amu^½ Å in mass-weighted distance, and give 1.09 eV to phonons, so the emission peaks at 2.16 eV. Of that relaxation, 0.48 eV is the correction for the cell's size, mostly for the ions' polarisation beyond it. The motion and its forces are only those within the cell. By the forces that set off that motion, the phonons' mean energy is 99 meV, and so the Huang–Rhys factor is 11. That makes the band 0.77 eV wide at half its height in the cold, and 0.79 eV at 300 K. The two states' parabolas cross 1.1 eV up, which is the classical barrier to capture without light. Any error in HSE06's gap passes into these energies. Stiff modes rule the phonons' mean energy, so the Huang–Rhys factor is a lower bound. This isn't the light of a transition within V's own d or f shells, which wasn't calculated. The hole is taken from its band's edge, though by this method it first traps itself in this crystal, by 0.74 eV, which would lower the zero-phonon line by as much. In our tests in GaN, this method's emission peaks were 0.15 to 0.9 eV too low.", "With the Fermi level at the valence-band top, the formation energy is 17.33 eV at a charge of −3. By these runs that charge is never stable, and in a larger cell the defect may not keep it.", "O₂ is taken as no richer than at 1000 K and 1 bar, and all else is at 0 K. With the Fermi level less than 1.37 eV above the valence-band top, or less than 2.04 eV below the conduction-band bottom, its energy is below zero, so it would form until it had pushed the Fermi level back.", "Only the nearest neighbours are listed, so longer bonds may be left out. HSE06 often makes so wide a gap too narrow, by a few tenths of an eV or, in the widest, by over 2 eV, so levels may lie further from one edge or both than is given, and one just inside the true gap may be missed. The edges' error also passes into the formation energies of charged states, and of those with a shallow or localised carrier.", "Another form of this crystal is 1 meV per atom lower, so this one may be unstable to a distortion that this supercell can't hold."]}, "run_times": {"this_property": ["Our DFT code, r²SCAN single point (10 atoms, 81 k-points): 5 s on 4 vCPUs (Intel Xeon).", "Our DFT code, HSE06 single point with band energies (10 atoms, 50 k-points, bands at 1 k-point): 13 s on 16 vCPUs (Intel Xeon).", "Our DFT code, r²SCAN single point with band energies (10 atoms, 196 k-points, bands at 4 k-points): 8 s on 4 vCPUs (Intel Xeon).", "Our DFT code, r²SCAN DFPT Γ-point phonons, permittivity and Born charges with their ground state (10 atoms, 81 k-points, further k-points of its own for the field's response): 11 s on 16 vCPUs (AMD EPYC).", "pydefect, finite-size charge corrections, 26 runs: 1 to 4 s each on 4 vCPUs (AMD EPYC), summing to 64 s.", "Our DFT code, r²SCAN single point, 6 runs (60 atoms, 1 k-point): from 17 s (charged cell) to 62 s (spin-polarised, charged cell) on 4 vCPUs (Intel Xeon), summing to 3.9 min.", "Its runs, timed or not, include those on the perfect crystal, and any on an element, but not those behind its hull of competing phases."]}}